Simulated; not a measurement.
{"formula": "CuCrO2", "space_group": "R-3m", "property": "Bader charges", "method": {"name": "r²SCAN+U (U = 1 eV on Cr), with Bader's analysis of the density", "program": "our DFT code", "known_error": "In our tests on over 100 crystals, our DFT code's and VASP's mean charges of an element differed by 0.01 e in the median, and by about 0.3 e at most, in perchlorates, where our DFT code's match a calculation with all the electrons."}, "notes": ["A Bader charge is not an oxidation state: in a salt it's usually smaller, and in an alloy it also counts how the atoms share the space.", "Our own script averages the atoms' charges, and gives any maximum of the density on a bond between two like atoms of a non-metal or metalloid to those atoms.", "The remaining notes are on the crystal's structure and ground state.", "In our tests on oxides, the gap in r²SCAN with a U missed measured ones by 0.5 eV on average, and was about as often too wide as too narrow.", "r²SCAN+U can choose the wrong magnetic order, or give one to a crystal that really has none."], "caution": "The crystal's structure or ground state is in some doubt; see the notes after the results.", "structure": {"cell": {"a": 2.972, "c": 17.095}, "sites": [["Cu", "3a", 0, 0, 0], ["Cr", "3b", 0, 0, 0.5], ["O", "6c", 0, 0, 0.1074]], "relaxed_in": "r²SCAN+U (U = 1 eV on Cr)", "starting_structure": "a measured one from the Crystallography Open Database"}, "values": {"mean_charges_e": {"Cu": 0.6, "Cr": 1.85, "O": -1.22}, "mean_basin_volumes_Å3": {"Cu": 14.2, "Cr": 7.6, "O": 10.9}}, "ground_state": {"method": "r²SCAN+U", "program": "our DFT code", "energy_above_hull_meV_per_atom": 0, "magnetic_order": "antiferromagnetic"}, "notes_on_the_results": {"notes": ["The remaining notes are on the crystal's structure and ground state.", "In its magnetic order, a distortion strains the crystal by up to 0.7%, which is averaged out in the structure that is given."]}, "run_times": {"this_property": ["Our DFT code, r²SCAN+U single point with Bader charges (8 atoms, 800 k-points, spin-polarised): 9 s on 16 vCPUs (AMD EPYC)."]}}